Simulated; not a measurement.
{"formula": "La3Fe4Al2", "space_group": "C2/m", "property": "altermagnetism and spin splitting", "method": {"name": "r²SCAN", "program": "dft", "known_error": "Its classing of a given order agreed with a second analysis for all 137 antiferromagnets in our tests, so it is as sure as the calculated order and structure."}, "notes": ["These values belong to the calculated collinear order, which may well not be the real one, and another order would have others.", "The remaining notes are on the crystal's structure and ground state.", "r²SCAN puts the magnetic metals Cr, Fe and Co too low in energy beside many of their compounds, so one that has been made can seem unstable, most of all where that element is among its competing phases.", "r²SCAN can give a metal moments that are too large, or that the real one lacks, and can choose the wrong order."], "caution": "The crystal's structure or ground state is in some doubt; see the notes after the results.", "structure": {"cell": {"a": 10.818, "b": 4.387, "c": 8.428, "beta": 101.41}, "sites": [["La", "2a", 0, 0, 0], ["La", "4i", 0.3754, 0, 0.6216], ["Fe", "4i", 0.0859, 0, 0.6454], ["Fe", "4i", 0.2408, 0, 0.9162], ["Al", "4i", 0.3245, 0, 0.2182]], "relaxed_in": "r²SCAN", "starting_structure": "a calculated one from the Open Quantum Materials Database"}, "values": {"is_altermagnet": false, "largest_spin_moment_within_a_sphere_μB": 2.73}, "ground_state": {"method": "r²SCAN", "program": "dft", "energy_above_hull_meV_per_atom": 194, "magnetic_order": "antiferromagnetic"}, "notes_on_the_results": {"notes": ["In the calculated order, spins are parallel out to 2.55 Å, and opposed in half of the Fe2–Fe2 pairs at 2.60 Å and in none of the Fe1–Fe1 pairs at 2.77 Å. An element's sites are numbered as they come in the structure. The real crystal's pattern can be another.", "It isn't an altermagnet, since a translation takes one spin's atoms to the other's, which makes the two spins' bands the same at every k-point. None of the orders that were searched is one.", "The remaining notes are on the crystal's structure and ground state.", "In its magnetic order, a distortion strains the crystal by up to 0.8% and shifts atoms by up to 0.04 Å, which is averaged out in the structure that is given."]}}